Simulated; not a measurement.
{"subject": "A step of wet etching: the Si–O bond of Si(CH₂CH₂CF₃)(OH)₂–OSiH₃, attacked in water by H₃PO₄, with 3 further water molecules", "context": "The cluster is a free molecule that stands for one site of a low-k film or a silane's monolayer, with no lattice to hold it. The etchant is met in hot phosphoric acid. Clusters and etchants are crossed systematically, so this needn't be a workable etch, and one step's rate isn't a film's etch rate.", "cluster_smiles": "O[Si:1](O)(CCC(F)(F)F)[O:2][SiH3]", "etchant_smiles": "[OH:3]P(O)(O)=O", "numbered_atoms": "1 is the centre, 2 leaves it, and 3 or an atom like it attacks. Protons on N, O, S and halogens are free to move, so the names are of the starting forms.", "total_charge": 0, "method": {"search": "A learned potential (OrbMol-v2), with a correction for the solvent that we fitted to DFT, searched at random for the complexes, intermediates and saddles, with protons passing directly or by way of the other molecules. It kept only paths on which the named etchant breaks the named bond, though a water may bind the centre too, and which leave the cluster's other bonds whole. So an attack by another of the molecules, on another bond or on a capping group may be faster. Most of that search ran on a quicker network that we taught to copy the potential, which then refined the lowest. All structures are closed shells, so no path by way of radicals, or of the solid's own electrons and holes, was searched.", "structures_and_vibrations": "B3LYP-D4 in PySCF, in a C-PCM continuum of water with SMD's radii (but at least 2 Å for metals), then converged the lowest candidates, followed each saddle downhill to both its ends by relaxations in short steps, and gave the vibrations, by differences of its forces. Its basis is def2-SVP on H to F, and def2-TZVP on heavier atoms without the main groups' f functions, with diffuse functions on N, chalcogens and halogens. Every structure, vibration and energy here is from DFT or beyond. ", "energies": "Final energies are single points by PySCF, in the def2-TZVPD basis with density fitting, in SMD's continuum of water at 25 °C, with SMD18's radii for Br and I and at least 2 Å for each metal. Elements past Kr have def2's scalar-relativistic core potentials, and there is no other relativity, no spin–orbit coupling and no counterpoise correction. The second continuum is C-PCM, with 1.2 times the van der Waals radii (1.32 Å for H, and at least 2.4 Å for metals) and no surface tensions. The values in a vacuum are on the same structures. There most ions with two or more negative charges don't bind their last electrons, which only the basis holds in. CCSD(T) is a composite estimate of its basis limit in a vacuum, with ωB97M-V's solvation energy added: Hartree–Fock in quadruple zeta, MP2's correlation extrapolated from triple and quadruple zeta (both by PySCF), and Psi4's DLPNO-CCSD(T) less its local MP2 in triple zeta, with its normal cut-offs, but for a tight one on pairs and looser ones on triples. The bases are jun-cc-pV(n+d)Z for H, B to F and Al to Cl, cc-pwCVnZ for the d block, and aug-cc-pwCVnZ less its highest diffuse shell for the heavier p block, with core potentials from Cu on. The d block's outer cores and the heavier p block's d shells are correlated, and other cores are frozen. On 14 small reactions of ours, the local approximation was 0.014 eV (0.6% of their mean size) from canonical CCSD(T) on average, and at most 0.04 eV (3%), and bound every complex a little too weakly.", "charges_and_bond_orders": "Charges, Wiberg's bond orders (both in intrinsic atomic orbitals) and frontier levels are ωB97M-V's in SMD. Atoms are numbered by their lines in that point's own structure, and angles are in degrees.", "free_energies": "A free energy adds to each method's energy the zero-point and thermal terms of a rigid rotor and harmonic oscillator, with Grimme's free-rotor entropy for soft modes, at 1 mol/L. Each state is the lowest arrangement that was found for it, with no symmetry number or entropy of conformers, so values are for one bond. Changes of conformer and of hydrogen bonds, the moves of protons away from an intermediate's centre or within the reactants' and products' complexes, and a metal's uptake of water are all taken to be fast.", "barriers_and_rates": "The barrier is the largest rise in free energy along the path, from the separate reactants, their complex, or any intermediate that is reached before that rise's top. B3LYP-D4, with estimated thermal terms, judges which minima off the path are so reached. But where such a minimum seemed deep enough to raise the barrier, and its way in lay within about 30 kJ/mol of that top, ωB97M-V at 25 °C settles it for all methods. Every method's barrier is along the path that is lowest by ωB97M-V, which needn't be its own lowest. Rates are Eyring's, with no tunnelling or recrossing. The continuum is that of pure water at 25 °C at every temperature, which is a rough stand-in for a hot or concentrated bath, and its own entropy is counted in the energy. Bringing molecules together costs a gas's entropy here, so a barrier from the separate reactants probably grows too fast with temperature, by roughly 15 kJ/mol in 100 K, and these rates give no reliable activation energy."}, "known_errors": "These calculations missed their check against measurements, in every method. On 31 measured rates of molecules in water, ωB97M-V's barriers are 13 kJ/mol (17%) off on average, which is over a hundredfold in rate. It orders 49 of 53 clearly different pairs of molecules' rates rightly, but its differences are about as far off as the measured ones are large. Against 19 etch rates of Si, Ge and their compounds, each taken as one site's barrier, it's 27 kJ/mol (30%) off, and orders only 16 of 21 clear pairs rightly, so it doesn't predict selectivities. Its 22 activation energies are 30 kJ/mol (51%) too low on average. No molecule tested an oxidation, fluoride's attack on Si, or any bond of Si or Ge but Si–O, and nothing tested HfO₂, ZrO₂, a low-k film or any III–V compound but AlN. For Si–O bonds, ωB97M-V's barriers are 13 kJ/mol (19%) too high on average for four methylsiloxanes with H₃O⁺ and OH⁻, but 30 (30%) too low against six etch rates of silica. In our own tests, three new searches in place of the one, with an earlier and less thorough way of following them up, moved 102 barriers by 4 kJ/mol (6%) on average, 13 of them by over 10, and by at most 26. Converging and vibrating the structures again in a triple-zeta basis on every atom moved 21 smaller cases' barriers by 1.2 kJ/mol (1.4%) on average, and by at most 4. The forces leave out the grid's response. Adding it, on a finer grid, moved 34 structures' free energies by 0.3 kJ/mol on average (0.4% of a typical barrier), and by at most 3.", "separate_reactants": {"about": "The zero of every level is the cluster alone at 1 mol/L, and the etchant together with its waters at 1 mol/L, each in the continuum.", "cluster": {"centre": "Si2", "centre's_charge": 1.87, "centre's_neighbours": [{"atoms": "Si2–O10", "group": "O(Si), which leaves", "length_ang": 1.628, "bond_order": 0.73, "charge": -1.02, "hydrogen_bonds_accepted": 0}, {"atoms": "Si2–O1", "group": "OH", "length_ang": 1.647, "bond_order": 0.75, "charge": -0.91, "hydrogen_bonds_accepted": 0, "angle_from_the_leaving_atom": 105}, {"atoms": "Si2–O3", "group": "OH", "length_ang": 1.644, "bond_order": 0.76, "charge": -0.91, "hydrogen_bonds_accepted": 0, "angle_from_the_leaving_atom": 109}, {"atoms": "Si2–C4", "group": "CH₂(C)", "length_ang": 1.853, "bond_order": 0.76, "charge": -0.75, "angle_from_the_leaving_atom": 112}], "highest_filled_eV": -10.877, "lowest_empty_eV": 0.72, "imaginary_modes_counted_as_real_per_cm": ["7i"]}, "etchant_with_its_waters": {"molecules": "H₃PO₄ + 3 H₂O", "highest_filled_eV": -11.023, "imaginary_modes_counted_as_real_per_cm": ["14i"]}}, "mechanism": "associative: the centre takes a new group, and the bond breaks afterwards", "lowest_path_found": [{"point": "the reactants' complex", "molecules": "Si₂C₃H₉O₃F₃ + H₃PO₄ + 3 H₂O", "free_energy_at_25_C_kJ_per_mol": {"ωB97M-V": 19.0, "PBE0-D3(BJ)": 9.5, "r²SCAN-D4": 8.6, "LC-ωPBE-D3(BJ)": 18.0, "ωB97M-V in C-PCM": 16.5}, "energy_without_thermal_terms_by_ωB97M-V_kJ_per_mol": -53.1, "centre": "Si2", "centre's_charge": 1.86, "centre's_neighbours": [{"atoms": "Si2–O10", "group": "O(Si), which leaves", "length_ang": 1.623, "bond_order": 0.76, "charge": -1.01, "hydrogen_bonds_accepted": 0}, {"atoms": "Si2–O1", "group": "OH", "length_ang": 1.639, "bond_order": 0.76, "charge": -0.9, "hydrogen_bonds_accepted": 1, "angle_from_the_leaving_atom": 108}, {"atoms": "Si2–O3", "group": "OH", "length_ang": 1.665, "bond_order": 0.69, "charge": -0.87, "hydrogen_bonds_accepted": 1, "angle_from_the_leaving_atom": 110}, {"atoms": "Si2–C4", "group": "CH₂(C)", "length_ang": 1.851, "bond_order": 0.77, "charge": -0.74, "angle_from_the_leaving_atom": 110}]}, {"point": "saddle 1", "what": "Between the two ends of its descents, Si2–O16 forms, H34 moves from O18 to O10 and H36 moves from O19 to O18.", "unstable_mode_per_cm": "519i", "that_mode_mostly_changes": ["O10–H34", "O18–H34"], "free_energy_at_25_C_kJ_per_mol": {"ωB97M-V": 78.0, "PBE0-D3(BJ)": 77.7, "r²SCAN-D4": 72.3, "LC-ωPBE-D3(BJ)": 76.3, "ωB97M-V in C-PCM": 79.3}, "energy_without_thermal_terms_by_ωB97M-V_kJ_per_mol": 9.1, "centre": "Si2", "centre's_charge": 1.78, "centre's_neighbours": [{"atoms": "Si2–O10", "group": "O(Si), which leaves", "length_ang": 1.836, "bond_order": 0.44, "charge": -0.92, "hydrogen_bonds_accepted": 1}, {"atoms": "Si2–O1", "group": "OH", "length_ang": 1.66, "bond_order": 0.75, "charge": -0.91, "hydrogen_bonds_accepted": 0, "angle_from_the_leaving_atom": 89}, {"atoms": "Si2–O3", "group": "OH", "length_ang": 1.668, "bond_order": 0.72, "charge": -0.89, "hydrogen_bonds_accepted": 0, "angle_from_the_leaving_atom": 87}, {"atoms": "Si2–C4", "group": "CH₂(C)", "length_ang": 1.88, "bond_order": 0.73, "charge": -0.72, "angle_from_the_leaving_atom": 95}, {"atoms": "Si2–O16", "group": "O(P)", "length_ang": 1.92, "bond_order": 0.41, "charge": -0.98, "hydrogen_bonds_accepted": 0, "angle_from_the_leaving_atom": 173}], "other_changing_bonds": [{"atoms": "O10–H34", "length_ang": 1.221, "bond_order": 0.4}, {"atoms": "O18–H34", "length_ang": 1.193, "bond_order": 0.43}, {"atoms": "O18–H36", "length_ang": 1.023, "bond_order": 0.66}, {"atoms": "O19–H36", "length_ang": 1.556, "bond_order": 0.18}]}, {"point": "intermediate 1", "what": "an adduct", "molecules": "Si₂C₃H₁₂PO₇F₃ + 3 H₂O", "free_energy_at_25_C_kJ_per_mol": {"ωB97M-V": 66.0, "PBE0-D3(BJ)": 69.2, "r²SCAN-D4": 67.2, "LC-ωPBE-D3(BJ)": 67.5, "ωB97M-V in C-PCM": 64.8}, "energy_without_thermal_terms_by_ωB97M-V_kJ_per_mol": -6.1, "centre": "Si2", "centre's_charge": 1.79, "centre's_neighbours": [{"atoms": "Si2–O10", "group": "OH(Si), which leaves", "length_ang": 2.055, "bond_order": 0.3, "charge": -0.85, "hydrogen_bonds_accepted": 0}, {"atoms": "Si2–O1", "group": "OH", "length_ang": 1.658, "bond_order": 0.73, "charge": -0.89, "hydrogen_bonds_accepted": 0, "angle_from_the_leaving_atom": 81}, {"atoms": "Si2–O3", "group": "OH", "length_ang": 1.668, "bond_order": 0.72, "charge": -0.87, "hydrogen_bonds_accepted": 1, "angle_from_the_leaving_atom": 87}, {"atoms": "Si2–C4", "group": "CH₂(C)", "length_ang": 1.868, "bond_order": 0.75, "charge": -0.72, "angle_from_the_leaving_atom": 89}, {"atoms": "Si2–O16", "group": "O(P)", "length_ang": 1.764, "bond_order": 0.54, "charge": -0.98, "hydrogen_bonds_accepted": 0, "angle_from_the_leaving_atom": 173}]}, {"point": "saddle 2", "what": "Between the two ends of its descents, Si2–O10 breaks.", "unstable_mode_per_cm": "51i", "that_mode_mostly_changes": ["Si2–O10"], "free_energy_at_25_C_kJ_per_mol": {"ωB97M-V": 65.2, "PBE0-D3(BJ)": 69.3, "r²SCAN-D4": 67.2, "LC-ωPBE-D3(BJ)": 67.8, "ωB97M-V in C-PCM": 63.4}, "energy_without_thermal_terms_by_ωB97M-V_kJ_per_mol": -6.0, "note": "By ωB97M-V, with the thermal terms, it lies under a neighbouring minimum, and so is no barrier from that side.", "centre": "Si2", "centre's_charge": 1.8, "centre's_neighbours": [{"atoms": "Si2–O10", "group": "OH(Si), which leaves", "length_ang": 2.221, "bond_order": 0.22, "charge": -0.86, "hydrogen_bonds_accepted": 0}, {"atoms": "Si2–O1", "group": "OH", "length_ang": 1.65, "bond_order": 0.74, "charge": -0.89, "hydrogen_bonds_accepted": 0, "angle_from_the_leaving_atom": 79}, {"atoms": "Si2–O3", "group": "OH", "length_ang": 1.661, "bond_order": 0.73, "charge": -0.88, "hydrogen_bonds_accepted": 1, "angle_from_the_leaving_atom": 84}, {"atoms": "Si2–C4", "group": "CH₂(C)", "length_ang": 1.862, "bond_order": 0.77, "charge": -0.72, "angle_from_the_leaving_atom": 85}, {"atoms": "Si2–O16", "group": "O(P)", "length_ang": 1.737, "bond_order": 0.57, "charge": -0.98, "hydrogen_bonds_accepted": 0, "angle_from_the_leaving_atom": 173}], "other_imaginary_modes_counted_as_real_per_cm": ["35i", "34i", "12i"]}, {"point": "the products' complex", "molecules": "SiC₃H₈PO₆F₃ + SiH₄O + 3 H₂O", "free_energy_at_25_C_kJ_per_mol": {"ωB97M-V": 26.1, "PBE0-D3(BJ)": 17.0, "r²SCAN-D4": 18.1, "LC-ωPBE-D3(BJ)": 24.6, "ωB97M-V in C-PCM": 23.6}, "energy_without_thermal_terms_by_ωB97M-V_kJ_per_mol": -43.0, "centre": "Si2", "centre's_charge": 1.85, "centre's_neighbours": [{"atoms": "Si2–O10", "group": "OH(Si), which leaves", "length_ang": 4.374, "bond_order": 0, "charge": -0.9, "hydrogen_bonds_accepted": 1}, {"atoms": "Si2–O1", "group": "OH", "length_ang": 1.619, "bond_order": 0.83, "charge": -0.92, "hydrogen_bonds_accepted": 0}, {"atoms": "Si2–O3", "group": "OH", "length_ang": 1.652, "bond_order": 0.73, "charge": -0.88, "hydrogen_bonds_accepted": 1}, {"atoms": "Si2–C4", "group": "CH₂(C)", "length_ang": 1.845, "bond_order": 0.78, "charge": -0.74}, {"atoms": "Si2–O16", "group": "O(P)", "length_ang": 1.661, "bond_order": 0.66, "charge": -0.97, "hydrogen_bonds_accepted": 0}]}], "barrier": {"at_25_C_kJ_per_mol": {"ωB97M-V": 78.0, "PBE0-D3(BJ)": 77.7, "r²SCAN-D4": 72.3, "LC-ωPBE-D3(BJ)": 76.3, "ωB97M-V in C-PCM": 79.3}, "range_over_the_methods_kJ_per_mol": 7.0, "that_range_as_percent_of_ωB97M-V's_barrier": 9, "by_ωB97M-V_it_runs": "from the separate reactants to saddle 1", "its_parts_by_ωB97M-V_kJ_per_mol": {"energy_in_a_vacuum": -80.2, "the_continuum": 89.3, "zero_point_energy": 4.6, "thermal_enthalpy": -3.6, "minus_T_times_entropy": 67.9}, "the_same_rise_by_the_structures'_B3LYP-D4_kJ_per_mol": 88.9}, "rates": [{"celsius": 25, "barrier_by_ωB97M-V_kJ_per_mol": 78.0, "log10_of_the_rate_per_second_with_1_mol_per_L_of_etchant": {"ωB97M-V": -0.9, "PBE0-D3(BJ)": -0.8, "r²SCAN-D4": 0.1, "LC-ωPBE-D3(BJ)": -0.6, "ωB97M-V in C-PCM": -1.1}, "log10_of_the_dilute_rate_constant_from_the_separate_reactants_by_ωB97M-V_L_per_mol_s": -0.9}, {"celsius": 80, "barrier_by_ωB97M-V_kJ_per_mol": 90.4, "log10_of_the_rate_per_second_with_1_mol_per_L_of_etchant": {"ωB97M-V": -0.5, "PBE0-D3(BJ)": -0.5, "r²SCAN-D4": 0.3, "LC-ωPBE-D3(BJ)": -0.3, "ωB97M-V in C-PCM": -0.7}}, {"celsius": 160, "barrier_by_ωB97M-V_kJ_per_mol": 108.4, "log10_of_the_rate_per_second_with_1_mol_per_L_of_etchant": {"ωB97M-V": -0.1, "PBE0-D3(BJ)": -0.1, "r²SCAN-D4": 0.6, "LC-ωPBE-D3(BJ)": 0.1, "ωB97M-V in C-PCM": -0.3}}], "another_path": {"mechanism": "associative: the centre takes a new group, and the bond breaks afterwards", "points": ["the reactants' complex", {"point": "saddle 3", "what": "Between the two ends of its descents, Si2–O14 forms and H34 moves from O16 to O18.", "unstable_mode_per_cm": "100i", "that_mode_mostly_changes": ["Si2–O14"], "free_energy_at_25_C_kJ_per_mol": {"ωB97M-V": 77.7, "PBE0-D3(BJ)": 77.6, "r²SCAN-D4": 70.5, "LC-ωPBE-D3(BJ)": 79.9, "ωB97M-V in C-PCM": 82.8}, "energy_without_thermal_terms_by_ωB97M-V_kJ_per_mol": -4.1, "centre": "Si2", "centre's_charge": 1.78, "centre's_neighbours": [{"atoms": "Si2–O10", "group": "O(Si), which leaves", "length_ang": 1.687, "bond_order": 0.65, "charge": -1.02, "hydrogen_bonds_accepted": 0}, {"atoms": "Si2–O1", "group": "OH", "length_ang": 1.674, "bond_order": 0.7, "charge": -0.85, "hydrogen_bonds_accepted": 1, "angle_from_the_leaving_atom": 98}, {"atoms": "Si2–O3", "group": "OH", "length_ang": 1.684, "bond_order": 0.68, "charge": -0.85, "hydrogen_bonds_accepted": 2, "angle_from_the_leaving_atom": 96}, {"atoms": "Si2–C4", "group": "CH₂(C)", "length_ang": 1.872, "bond_order": 0.78, "charge": -0.72, "angle_from_the_leaving_atom": 103}, {"atoms": "Si2–O14", "group": "O(P)", "length_ang": 2.228, "bond_order": 0.24, "charge": -1.02, "hydrogen_bonds_accepted": 0, "angle_from_the_leaving_atom": 176}], "other_changing_bonds": [{"atoms": "O16–H34", "length_ang": 1.368, "bond_order": 0.28}, {"atoms": "O18–H34", "length_ang": 1.086, "bond_order": 0.55}]}, {"point": "intermediate 2", "what": "an adduct", "molecules": "Si₂C₃H₁₁PO₇F₃⁻ + H₃O⁺ + 2 H₂O", "free_energy_at_25_C_kJ_per_mol": {"ωB97M-V": 71.8, "PBE0-D3(BJ)": 66.6, "r²SCAN-D4": 62.7, "LC-ωPBE-D3(BJ)": 69.5, "ωB97M-V in C-PCM": 72.2}, "energy_without_thermal_terms_by_ωB97M-V_kJ_per_mol": -7.5, "centre": "Si2", "centre's_charge": 1.78, "centre's_neighbours": [{"atoms": "Si2–O10", "group": "O(Si), which leaves", "length_ang": 1.738, "bond_order": 0.58, "charge": -1.04, "hydrogen_bonds_accepted": 0}, {"atoms": "Si2–O1", "group": "OH", "length_ang": 1.692, "bond_order": 0.68, "charge": -0.86, "hydrogen_bonds_accepted": 1, "angle_from_the_leaving_atom": 92}, {"atoms": "Si2–O3", "group": "OH", "length_ang": 1.701, "bond_order": 0.67, "charge": -0.85, "hydrogen_bonds_accepted": 2, "angle_from_the_leaving_atom": 92}, {"atoms": "Si2–C4", "group": "CH₂(C)", "length_ang": 1.883, "bond_order": 0.74, "charge": -0.71, "angle_from_the_leaving_atom": 99}, {"atoms": "Si2–O14", "group": "O(P)", "length_ang": 1.923, "bond_order": 0.4, "charge": -0.99, "hydrogen_bonds_accepted": 0, "angle_from_the_leaving_atom": 174}]}, {"point": "saddle 4", "what": "Between the two ends of its descents, Si2–O10 breaks and H33 moves from O17 to O10.", "unstable_mode_per_cm": "582i", "that_mode_mostly_changes": ["O10–H33", "O17–H33"], "free_energy_at_25_C_kJ_per_mol": {"ωB97M-V": 83.9, "PBE0-D3(BJ)": 78.1, "r²SCAN-D4": 73.7, "LC-ωPBE-D3(BJ)": 80.3, "ωB97M-V in C-PCM": 80.9}, "energy_without_thermal_terms_by_ωB97M-V_kJ_per_mol": 11.1, "centre": "Si2", "centre's_charge": 1.79, "centre's_neighbours": [{"atoms": "Si2–O10", "group": "OH(Si), which leaves", "length_ang": 1.898, "bond_order": 0.41, "charge": -0.91, "hydrogen_bonds_accepted": 0}, {"atoms": "Si2–O1", "group": "OH", "length_ang": 1.671, "bond_order": 0.73, "charge": -0.89, "hydrogen_bonds_accepted": 0, "angle_from_the_leaving_atom": 85}, {"atoms": "Si2–O3", "group": "OH", "length_ang": 1.783, "bond_order": 0.56, "charge": -0.87, "hydrogen_bonds_accepted": 1, "angle_from_the_leaving_atom": 171}, {"atoms": "Si2–C4", "group": "CH₂(C)", "length_ang": 1.879, "bond_order": 0.74, "charge": -0.72, "angle_from_the_leaving_atom": 91}, {"atoms": "Si2–O16", "group": "O(P)", "length_ang": 1.698, "bond_order": 0.61, "charge": -0.97, "hydrogen_bonds_accepted": 0, "angle_from_the_leaving_atom": 84}], "other_changing_bonds": [{"atoms": "O10–H33", "length_ang": 1.2, "bond_order": 0.42}, {"atoms": "O17–H33", "length_ang": 1.219, "bond_order": 0.41}]}, "the products' complex"], "barrier_at_25_C_kJ_per_mol": {"ωB97M-V": 83.9, "PBE0-D3(BJ)": 78.1, "r²SCAN-D4": 73.7, "LC-ωPBE-D3(BJ)": 80.3, "ωB97M-V in C-PCM": 82.8}}, "a_third_path": {"mechanism": "associative: the centre takes a new group, and the bond breaks afterwards", "points": ["the reactants' complex", "saddle 3", "intermediate 2", {"point": "saddle 5", "what": "Between the two ends of its descents, H33 moves from O17 to O1.", "unstable_mode_per_cm": "488i", "that_mode_mostly_changes": ["O17–H33", "O1–H33"], "free_energy_at_25_C_kJ_per_mol": {"ωB97M-V": 72.3, "PBE0-D3(BJ)": 71.4, "r²SCAN-D4": 64.7, "LC-ωPBE-D3(BJ)": 72.1, "ωB97M-V in C-PCM": 74.8}, "energy_without_thermal_terms_by_ωB97M-V_kJ_per_mol": -3.4, "centre": "Si2", "centre's_charge": 1.79, "centre's_neighbours": [{"atoms": "Si2–O10", "group": "O(Si), which leaves", "length_ang": 1.732, "bond_order": 0.58, "charge": -1.04, "hydrogen_bonds_accepted": 0}, {"atoms": "Si2–O1", "group": "OH", "length_ang": 1.748, "bond_order": 0.57, "charge": -0.75, "hydrogen_bonds_accepted": 1, "angle_from_the_leaving_atom": 87}, {"atoms": "Si2–O3", "group": "OH", "length_ang": 1.666, "bond_order": 0.75, "charge": -0.91, "hydrogen_bonds_accepted": 0, "angle_from_the_leaving_atom": 93}, {"atoms": "Si2–C4", "group": "CH₂(C)", "length_ang": 1.879, "bond_order": 0.73, "charge": -0.72, "angle_from_the_leaving_atom": 98}, {"atoms": "Si2–O16", "group": "O(P)", "length_ang": 1.871, "bond_order": 0.43, "charge": -0.99, "hydrogen_bonds_accepted": 0, "angle_from_the_leaving_atom": 168}], "other_changing_bonds": [{"atoms": "O1–H33", "length_ang": 1.207, "bond_order": 0.41}, {"atoms": "O17–H33", "length_ang": 1.207, "bond_order": 0.42}]}, {"point": "intermediate 3", "what": "an adduct", "molecules": "Si₂C₃H₁₂PO₇F₃ + 3 H₂O", "free_energy_at_25_C_kJ_per_mol": {"ωB97M-V": 58.9, "PBE0-D3(BJ)": 63.4, "r²SCAN-D4": 60.1, "LC-ωPBE-D3(BJ)": 62.4, "ωB97M-V in C-PCM": 61.1}, "energy_without_thermal_terms_by_ωB97M-V_kJ_per_mol": -17.4, "centre": "Si2", "centre's_charge": 1.77, "centre's_neighbours": [{"atoms": "Si2–O10", "group": "O(Si), which leaves", "length_ang": 1.645, "bond_order": 0.71, "charge": -1.01, "hydrogen_bonds_accepted": 0}, {"atoms": "Si2–O1", "group": "OH₂", "length_ang": 2.133, "bond_order": 0.27, "charge": -0.72, "hydrogen_bonds_accepted": 0, "angle_from_the_leaving_atom": 83}, {"atoms": "Si2–O3", "group": "OH", "length_ang": 1.665, "bond_order": 0.72, "charge": -0.86, "hydrogen_bonds_accepted": 1, "angle_from_the_leaving_atom": 117}, {"atoms": "Si2–C4", "group": "CH₂(C)", "length_ang": 1.874, "bond_order": 0.78, "charge": -0.72, "angle_from_the_leaving_atom": 114}, {"atoms": "Si2–O14", "group": "O(P)", "length_ang": 1.753, "bond_order": 0.54, "charge": -0.97, "hydrogen_bonds_accepted": 0, "angle_from_the_leaving_atom": 96}]}, {"point": "saddle 6", "what": "Between the two ends of its descents, Si2–O10 breaks, H21 moves from O3 to O18, H34 moves from O18 to O12 and H36 moves from O15 to O10.", "unstable_mode_per_cm": "151i", "that_mode_mostly_changes": ["O15–H36", "O10–H36"], "free_energy_at_25_C_kJ_per_mol": {"ωB97M-V": 88.2, "PBE0-D3(BJ)": 83.4, "r²SCAN-D4": 81.8, "LC-ωPBE-D3(BJ)": 82.2, "ωB97M-V in C-PCM": 92.6}, "energy_without_thermal_terms_by_ωB97M-V_kJ_per_mol": 18.9, "centre": "Si2", "centre's_charge": 1.78, "centre's_neighbours": [{"atoms": "Si2–O10", "group": "OH(Si), which leaves", "length_ang": 1.971, "bond_order": 0.37, "charge": -0.88, "hydrogen_bonds_accepted": 0}, {"atoms": "Si2–O1", "group": "OH", "length_ang": 1.651, "bond_order": 0.77, "charge": -0.89, "hydrogen_bonds_accepted": 0, "angle_from_the_leaving_atom": 89}, {"atoms": "Si2–O3", "group": "OH₂", "length_ang": 1.84, "bond_order": 0.45, "charge": -0.71, "hydrogen_bonds_accepted": 0, "angle_from_the_leaving_atom": 173}, {"atoms": "Si2–C4", "group": "CH₂(C)", "length_ang": 1.864, "bond_order": 0.78, "charge": -0.71, "angle_from_the_leaving_atom": 92}, {"atoms": "Si2–O16", "group": "O(P)", "length_ang": 1.666, "bond_order": 0.67, "charge": -0.98, "hydrogen_bonds_accepted": 0, "angle_from_the_leaving_atom": 87}], "other_changing_bonds": [{"atoms": "O10–H36", "length_ang": 1.096, "bond_order": 0.53}, {"atoms": "O15–H36", "length_ang": 1.357, "bond_order": 0.29}]}, "the products' complex"], "barrier_at_25_C_kJ_per_mol": {"ωB97M-V": 88.2, "PBE0-D3(BJ)": 83.4, "r²SCAN-D4": 81.8, "LC-ωPBE-D3(BJ)": 82.2, "ωB97M-V in C-PCM": 92.6}}, "net_reaction": {"about": "That bond's reaction with the neutral reagent, between separate molecules in the continuum with no explicit water, each at 1 mol/L but for water, which is pure. Against eight measured equilibria, ωB97M-V's net reactions are 28 kJ/mol (109%) too favourable for the four in which HF replaces a borate's OH, and 6 (47%) off on average for the rest.", "smiles": "O=P(O)(O)O + O[Si](O)(CCC(F)(F)F)O[SiH3] >> O=P(O)(O)O[Si](O)(O)CCC(F)(F)F + O[SiH3]", "free_energy_at_25_C_kJ_per_mol": {"ωB97M-V": 10.8, "PBE0-D3(BJ)": 10.4, "r²SCAN-D4": 11.4, "LC-ωPBE-D3(BJ)": 10.5, "CCSD(T)": 11.6, "ωB97M-V in C-PCM": 10.9}, "energy_without_thermal_terms_by_ωB97M-V_kJ_per_mol": 2.1}, "other_saddles_or_held_points": {"about": "These are the structures' own B3LYP-D4 energies, with no thermal terms, above the reactants' complex. None is on the paths above.", "list": [{"between": ["an adduct", "a side reaction's product"], "is_a_saddle": true, "energy_kJ_per_mol": 75.7, "changing_bonds_ang": ["Si–O 1.90", "Si–O 1.91", "O–H 1.10", "O–H 1.35"]}, {"between": ["the products' complex", "an adduct"], "is_a_saddle": true, "energy_kJ_per_mol": 75.9, "changing_bonds_ang": ["Si–O 2.16", "O–H 1.07", "O–H 1.42"]}]}, "starts_in_the_search": 7508, "series": ["Si(OH)₂R–OSiH₃, in which what changes is the group R on the centre", "Si(CH₂CH₂CF₃)(OH)₂–OSiH₃ with each etchant"], "structures_ang": {"the separate cluster": ["O -0.792 2.038 1.823", "Si 0.212 1.144 0.870", "O 1.757 1.158 1.431", "C -0.317 -0.629 0.783", "C 0.558 -1.507 -0.119", "C 0.096 -2.942 -0.183", "F 0.895 -3.696 -0.977", "F 0.086 -3.548 1.030", "F -1.160 -3.069 -0.678", "O 0.158 1.873 -0.585", "Si -0.651 2.326 -1.943", "H -0.888 1.791 2.756", "H 2.221 2.004 1.524", "H -0.327 -1.026 1.813", "H -1.362 -0.640 0.431", "H 0.568 -1.137 -1.156", "H 1.601 -1.532 0.231", "H -1.427 1.180 -2.474", "H -1.574 3.444 -1.630", "H 0.345 2.767 -2.946"], "the reactants' complex": ["O -1.525 -0.180 0.779", "Si -1.590 0.551 -0.687", "O -0.401 1.715 -0.626", "C -1.297 -0.596 -2.109", "C 0.046 -1.331 -2.013", "C 0.332 -2.221 -3.195", "F 0.376 -1.542 -4.368", "F 1.528 -2.848 -3.074", "F -0.595 -3.196 -3.358", "O -3.053 1.240 -0.831", "Si -4.233 2.178 -0.156", "O 0.934 -0.635 1.691", "P 1.609 0.626 2.143", "O 0.877 1.323 3.337", "O 1.737 1.659 0.955", "O 3.052 0.458 2.691", "O -1.693 1.415 3.064", "O 4.601 -0.999 1.289", "O 2.526 -2.501 0.433", "H -0.630 -0.472 1.109", "H -0.224 2.252 -1.415", "H -2.131 -1.316 -2.149", "H -1.346 0.000 -3.036", "H 0.088 -1.977 -1.123", "H 0.890 -0.627 -1.946", "H -3.645 3.063 0.878", "H -4.845 2.991 -1.232", "H -5.257 1.303 0.460", "H -1.807 0.859 2.259", "H -0.139 1.395 3.248", "H 2.355 -2.501 -0.521", "H -2.008 2.297 2.808", "H 0.944 1.696 0.343", "H 5.014 -0.511 0.559", "H 3.935 -1.604 0.866", "H 3.707 -0.097 2.113", "H 1.871 -1.869 0.813"], "saddle 1": ["O -0.166 1.296 -1.662", "Si 0.571 1.110 -0.185", "O 1.753 2.145 0.376", "C 0.048 -0.356 0.869", "C 1.082 -0.703 1.944", "C 0.740 -1.942 2.730", "F 1.661 -2.204 3.691", "F -0.455 -1.855 3.366", "F 0.674 -3.055 1.957", "O -0.659 2.271 0.529", "Si -0.424 3.385 1.749", "O 0.912 -0.993 -2.975", "P 2.046 -1.020 -2.002", "O 2.189 -2.443 -1.295", "O 3.473 -0.856 -2.672", "O 1.998 0.078 -0.951", "O -1.570 -1.983 -2.328", "O -2.919 1.857 -0.212", "O -3.179 -0.680 -0.579", "H 0.105 0.649 -2.341", "H 2.660 1.855 0.205", "H -0.102 -1.219 0.201", "H -0.923 -0.147 1.340", "H 1.188 0.109 2.678", "H 2.075 -0.883 1.507", "H 0.324 4.569 1.270", "H 0.274 2.764 2.897", "H -1.783 3.806 2.167", "H -0.671 -1.635 -2.542", "H 1.368 -2.777 -0.891", "H 3.650 -1.460 -3.415", "H -4.070 -0.918 -0.878", "H -1.419 -2.889 -2.019", "H -1.800 2.070 0.144", "H -3.068 2.318 -1.054", "H -3.026 0.858 -0.400", "H -2.559 -1.121 -1.219"], "intermediate 1": ["O -1.438 0.516 -1.886", "Si -1.115 -0.043 -0.358", "O -2.350 -0.361 0.716", "C 0.568 -0.754 0.031", "C 1.564 -0.549 -1.116", "C 2.943 -1.074 -0.807", "F 3.804 -0.883 -1.835", "F 3.509 -0.472 0.274", "F 2.955 -2.403 -0.542", "O -1.602 -1.818 -1.270", "Si -2.198 -2.001 -2.836", "O -0.074 1.504 2.695", "P -1.030 2.241 1.684", "O -0.839 3.713 1.644", "O -2.480 1.862 2.196", "O -0.856 1.576 0.292", "O 1.805 4.369 1.172", "O -1.224 -4.000 0.081", "O 2.421 1.893 2.132", "H -1.447 1.479 -1.986", "H -2.848 -1.185 0.612", "H 0.938 -0.256 0.938", "H 0.477 -1.825 0.263", "H 1.688 0.517 -1.360", "H 1.237 -1.060 -2.034", "H -3.454 -1.241 -2.997", "H -2.471 -3.452 -2.973", "H -1.188 -1.593 -3.832", "H 0.921 1.609 2.489", "H -1.445 -2.663 -0.730", "H -2.736 0.972 1.842", "H 0.841 4.250 1.350", "H 2.086 5.090 1.755", "H -0.290 -4.091 0.331", "H -1.707 -3.989 0.923", "H 2.334 2.801 1.740", "H 2.701 1.318 1.403"], "saddle 2": ["O -1.320 0.737 -1.872", "Si -1.090 0.199 -0.329", "O -2.409 -0.160 0.614", "C 0.514 -0.651 0.082", "C 1.455 -0.819 -1.114", "C 2.762 -1.473 -0.744", "F 3.587 -1.595 -1.812", "F 3.454 -0.778 0.194", "F 2.603 -2.723 -0.241", "O -1.624 -1.695 -1.359", "Si -2.298 -1.784 -2.888", "O -0.143 1.465 2.797", "P -1.030 2.326 1.827", "O -0.776 3.786 1.900", "O -2.512 1.976 2.259", "O -0.842 1.762 0.387", "O 1.915 4.390 1.640", "O -0.787 -3.969 -0.339", "O 2.390 1.833 2.441", "H -1.386 1.698 -1.979", "H -2.848 -1.009 0.459", "H 1.007 -0.052 0.861", "H 0.288 -1.631 0.528", "H 1.712 0.150 -1.567", "H 1.007 -1.443 -1.900", "H -3.509 -0.939 -2.940", "H -2.671 -3.204 -3.102", "H -1.329 -1.376 -3.929", "H 0.867 1.564 2.664", "H -1.307 -2.553 -0.940", "H -2.797 1.120 1.850", "H 0.936 4.272 1.685", "H 2.102 4.603 0.713", "H 0.170 -3.923 -0.179", "H -1.174 -4.143 0.534", "H 2.355 2.758 2.081", "H 2.727 1.283 1.717"], "the products' complex": ["O -0.790 1.233 1.336", "Si 0.699 1.296 0.704", "O 1.818 1.878 1.771", "C 0.669 2.220 -0.893", "C -0.153 1.514 -1.980", "C -0.161 2.250 -3.295", "F 1.079 2.412 -3.819", "F -0.887 1.594 -4.234", "F -0.696 3.493 -3.200", "O -2.106 -1.900 -0.320", "Si -3.377 -0.858 -0.120", "O 2.528 -2.035 1.618", "P 1.286 -1.752 0.726", "O 1.612 -2.495 -0.605", "O -0.018 -2.161 1.332", "O 1.307 -0.218 0.392", "O 3.355 -0.067 3.016", "O -0.316 -2.418 -2.304", "O -1.202 -0.592 3.237", "H -0.997 0.617 2.095", "H 1.648 2.709 2.243", "H 0.268 3.229 -0.696", "H 1.713 2.351 -1.222", "H 0.238 0.507 -2.190", "H -1.205 1.401 -1.681", "H -3.103 0.459 -0.745", "H -3.673 -0.668 1.321", "H -4.543 -1.473 -0.799", "H 2.881 -1.255 2.196", "H 0.857 -2.503 -1.304", "H -1.381 -1.956 0.359", "H 4.300 0.102 2.874", "H 2.887 0.713 2.635", "H -1.084 -2.237 -1.707", "H -0.503 -3.276 -2.716", "H -0.807 -1.292 2.666", "H -2.141 -0.822 3.308"], "saddle 3": ["O -0.801 0.977 -1.059", "Si 0.733 0.731 -0.435", "O 1.262 1.902 0.654", "C 1.412 -0.993 -0.163", "C 0.468 -2.175 -0.430", "C 0.320 -2.524 -1.888", "F -0.032 -1.465 -2.661", "F 1.464 -3.012 -2.429", "F -0.628 -3.471 -2.087", "O 1.621 1.284 -1.757", "Si 2.276 0.974 -3.218", "O -0.886 2.481 2.202", "P -1.064 0.915 2.487", "O -0.525 0.151 1.310", "O -0.206 0.608 3.790", "O -2.504 0.682 2.873", "O 2.332 0.999 3.092", "O -4.135 -0.214 1.274", "O -2.949 -0.631 -0.907", "H -0.787 1.329 -1.962", "H 1.844 2.561 0.242", "H 1.717 -1.042 0.891", "H 2.335 -1.109 -0.753", "H 0.834 -3.092 0.057", "H -0.540 -1.981 -0.041", "H 1.229 0.963 -4.273", "H 2.971 -0.339 -3.228", "H 3.259 2.040 -3.534", "H -0.076 2.612 1.651", "H -4.822 0.456 1.112", "H 0.781 0.703 3.622", "H 2.817 0.172 2.950", "H 2.112 1.322 2.189", "H -3.414 0.198 1.974", "H -2.129 -0.069 -0.936", "H -2.640 -1.548 -0.971", "H -3.646 -0.395 0.363"], "intermediate 2": ["O -1.066 0.923 -1.323", "Si 0.435 0.860 -0.544", "O 0.967 2.186 0.379", "C 1.321 -0.787 -0.322", "C 0.446 -1.987 -0.702", "C 1.103 -3.318 -0.434", "F 2.272 -3.478 -1.102", "F 1.390 -3.509 0.878", "F 0.312 -4.358 -0.802", "O 1.272 1.432 -1.956", "Si 2.265 0.953 -3.150", "O -1.100 2.638 2.017", "P -1.156 1.062 2.250", "O -0.615 0.392 0.997", "O -0.202 0.744 3.470", "O -2.545 0.677 2.661", "O 2.246 1.446 2.769", "O -4.232 -0.277 1.103", "O -3.065 -0.799 -1.029", "H -0.980 1.186 -2.251", "H 1.499 2.805 -0.143", "H 1.616 -0.864 0.735", "H 2.249 -0.807 -0.913", "H -0.497 -1.992 -0.137", "H 0.190 -1.977 -1.773", "H 1.819 -0.334 -3.751", "H 3.659 0.767 -2.664", "H 2.279 1.988 -4.216", "H -0.323 2.845 1.438", "H -4.914 0.393 0.920", "H 0.767 0.959 3.285", "H 2.840 0.695 2.618", "H 1.981 1.749 1.871", "H -3.522 0.149 1.759", "H -2.294 -0.170 -1.129", "H -2.676 -1.687 -0.991", "H -3.738 -0.505 0.184"], "saddle 4": ["O 0.811 1.086 2.651", "Si 0.579 1.010 0.998", "O 2.056 1.944 0.646", "C -0.646 2.156 0.151", "C -1.133 1.583 -1.185", "C -2.102 2.480 -1.911", "F -3.217 2.750 -1.189", "F -1.567 3.683 -2.240", "F -2.529 1.927 -3.074", "O -0.802 -0.226 1.411", "Si -1.777 -0.202 2.763", "O 3.334 0.526 -0.966", "P 2.329 -0.673 -0.917", "O 1.822 -1.083 -2.254", "O 3.121 -1.823 -0.184", "O 1.180 -0.267 0.053", "O -0.961 -2.280 0.147", "O -0.786 -1.792 -2.440", "O 1.378 -3.713 0.509", "H 1.541 1.665 2.914", "H 1.969 2.907 0.625", "H -1.506 2.314 0.821", "H -0.180 3.140 -0.014", "H -1.650 0.623 -1.042", "H -0.299 1.405 -1.881", "H -2.977 -1.006 2.427", "H -1.111 -0.811 3.937", "H -2.180 1.188 3.070", "H 2.978 1.268 -0.338", "H 0.157 -1.487 -2.449", "H 2.539 -2.601 0.064", "H -0.144 -2.814 0.311", "H -0.855 -1.229 0.755", "H -0.958 -2.084 -0.841", "H -1.307 -1.021 -2.711", "H 1.503 -4.028 1.420", "H 1.393 -4.515 -0.040"], "saddle 5": ["O 1.672 0.200 1.756", "Si 1.122 0.541 0.132", "O 0.849 2.079 -0.447", "C 0.588 -0.941 -0.892", "C 0.572 -2.241 -0.081", "C 0.060 -3.431 -0.852", "F -1.206 -3.264 -1.307", "F 0.042 -4.557 -0.093", "F 0.814 -3.723 -1.941", "O 2.789 0.570 -0.339", "Si 3.668 1.386 -1.441", "O -2.748 1.598 1.597", "P -1.938 0.244 1.427", "O -2.010 -0.546 2.696", "O -2.656 -0.582 0.283", "O -0.540 0.627 0.985", "O 0.427 -0.796 3.568", "O -2.602 0.758 -2.039", "O -1.897 2.962 -0.517", "H -2.193 3.839 -0.805", "H -0.068 2.410 -0.373", "H 1.270 -1.048 -1.749", "H -0.417 -0.743 -1.292", "H 1.579 -2.511 0.271", "H -0.070 -2.160 0.809", "H 4.991 0.721 -1.569", "H 3.020 1.389 -2.781", "H 3.904 2.800 -1.043", "H -2.525 2.248 0.867", "H -0.555 -0.728 3.314", "H -2.654 -0.135 -0.612", "H 0.545 -0.275 4.380", "H 1.053 -0.282 2.673", "H -3.417 0.747 -2.567", "H -1.903 0.450 -2.639", "H -2.197 2.326 -1.207", "H 2.631 0.069 1.827"], "intermediate 3": ["O 1.110 2.822 -1.504", "Si 0.211 0.942 -1.052", "O 1.725 0.365 -1.436", "C -0.314 1.634 0.609", "C -0.207 0.749 1.858", "C 1.178 0.657 2.439", "F 1.213 -0.145 3.529", "F 1.659 1.865 2.847", "F 2.095 0.168 1.574", "O -0.777 1.349 -2.303", "Si -2.052 0.647 -3.079", "O 0.698 -2.524 0.464", "P 0.019 -2.147 -0.901", "O -0.442 -0.668 -0.816", "O 1.213 -2.192 -1.939", "O -1.076 -3.069 -1.298", "O 2.793 3.593 0.415", "O -2.783 -3.885 0.687", "O -0.914 -2.970 2.429", "H 1.729 3.168 -0.799", "H 2.377 0.992 -1.780", "H 0.132 2.617 0.805", "H -1.390 1.829 0.452", "H -0.840 1.146 2.666", "H -0.535 -0.280 1.661", "H -1.635 -0.606 -3.752", "H -2.527 1.617 -4.093", "H -3.150 0.353 -2.127", "H 0.071 -2.658 1.259", "H 2.540 3.136 1.234", "H 1.700 -1.327 -1.932", "H 0.467 3.526 -1.684", "H 3.693 3.280 0.227", "H -2.853 -4.852 0.673", "H -2.212 -3.654 -0.087", "H -1.685 -3.322 1.910", "H -1.231 -2.154 2.846"], "saddle 6": ["O 0.906 -2.269 -0.599", "Si 0.283 -0.847 -0.036", "O 0.044 -1.600 1.627", "C -1.514 -0.404 -0.248", "C -1.789 1.053 0.147", "C -3.236 1.450 -0.006", "F -4.069 0.707 0.762", "F -3.442 2.742 0.347", "F -3.685 1.327 -1.279", "O 0.777 0.016 -1.737", "Si 0.038 0.294 -3.217", "O 3.719 0.135 1.337", "P 2.734 0.863 0.482", "O 2.617 2.352 1.001", "O 2.954 0.839 -1.028", "O 1.274 0.266 0.708", "O -1.379 -3.782 1.811", "O 2.346 -1.725 2.837", "O 0.792 3.726 -0.331", "H 1.230 -2.267 -1.512", "H 0.913 -1.713 2.144", "H -2.116 -1.082 0.375", "H -1.826 -0.584 -1.288", "H -1.207 1.758 -0.465", "H -1.525 1.241 1.198", "H 1.102 0.708 -4.156", "H -0.606 -0.964 -3.657", "H -0.977 1.361 -3.075", "H -0.051 3.703 0.149", "H 1.937 2.901 0.501", "H -0.503 -2.446 1.698", "H -1.585 -4.144 0.934", "H -2.244 -3.611 2.218", "H 2.918 -1.090 2.333", "H 2.780 -2.587 2.751", "H 1.781 0.422 -1.570", "H 0.611 3.248 -1.157"]}, "run_times": ["search by a learned potential (OrbMol-v2) plus a model of solvation (37 atoms): 1,205 s on 32 vCPUs (AMD EPYC).", "convergence of saddles, with the descents to their ends, by B3LYP-D4 in C-PCM water, in PySCF, 10 runs (37 atoms): 787 to 4,048 s each on 16 vCPUs (AMD EPYC, Intel Xeon).", "relaxation of the lowest candidates by B3LYP-D4 in C-PCM water, in PySCF, 5 runs (37 atoms): 893 to 2,256 s each on 16 vCPUs (AMD EPYC, Intel Xeon).", "vibrations by B3LYP-D4 in C-PCM water, in PySCF, 22 runs (37 atoms): 841 to 2,435 s each on 32 vCPUs (AMD EPYC, Intel Xeon).", "def2-TZVPD single points in PySCF, in four functionals in SMD water, and in ωB97M-V also in C-PCM and a vacuum, 13 runs (37 atoms): 713 to 1,356 s each on 16 vCPUs (AMD EPYC, Intel Xeon).", "search by a learned potential (OrbMol-v2) plus a model of solvation, 3 runs (17 to 22 atoms): 291 to 428 s each on 16 vCPUs (AMD EPYC, Intel Xeon).", "relaxation of the lowest candidates by B3LYP-D4 in C-PCM water, in PySCF, 2 runs (20 to 22 atoms): 427 to 440 s each on 8 vCPUs (AMD EPYC, Intel Xeon).", "vibrations by B3LYP-D4 in C-PCM water, in PySCF, 3 runs (17 to 22 atoms): 212 to 620 s each on 16 vCPUs (AMD EPYC, Intel Xeon).", "relaxation of the lowest candidates by B3LYP-D4 in C-PCM water, in PySCF, 3 runs (6 to 17 atoms): 17 to 276 s each on 4 vCPUs (AMD EPYC).", "search by a learned potential (OrbMol-v2) plus a model of solvation, 2 runs (6 to 8 atoms): 18 to 161 s each on 4 vCPUs (AMD EPYC).", "vibrations by B3LYP-D4 in C-PCM water, in PySCF, 2 runs (6 to 8 atoms): 21 to 79 s each on 4 vCPUs (AMD EPYC).", "def2-TZVPD single points in PySCF, in four functionals in SMD water, and in ωB97M-V also in C-PCM and a vacuum, 5 runs (6 to 22 atoms): 39 to 909 s each on 4 vCPUs (AMD EPYC)."]}